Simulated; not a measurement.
{"formula": "Ca6Ga5Al", "space_group": "Cmmm", "property": "electric field gradients and quadrupole couplings", "method": {"name": "r²SCAN", "program": "dft", "known_error": "In our tests on 74 crystals, 83 quadrupole couplings of various elements lay typically 10% from the measured ones, and within 25% four times in five, though small ones can be far off."}, "notes": ["The gradients are for atoms at rest. Vzz is the tensor's principal value of largest size. A coupling is the size of eQVzz/h, for the isotope's tabulated quadrupole moment Q (Stone, IAEA, INDC(NDS)-0833, 2021). A site's number counts its element's sites in the structure's order."], "caution": "Some of these results are doubtful; see the notes after them.", "structure": {"cell": {"a": 5.163, "b": 15.512, "c": 7.321}, "sites": [["Ca", "4k", 0, 0, 0.2443], ["Ca", "8n", 0, 0.3312, 0.2493], ["Ga", "2b", 0.5, 0, 0], ["Ga", "4i", 0, 0.166, 0], ["Ga", "4j", 0, 0.1612, 0.5], ["Al", "2c", 0.5, 0, 0.5]], "relaxed_in": "r²SCAN", "starting_structure": "a calculated one from the Alexandria database"}, "values": {"sites": {"Ca1": {"Vzz_1e21_V_per_m2": -0.12, "asymmetry": 0.78, "isotope": "43Ca", "quadrupole_coupling_size_MHz": 0.118, "highest_NQR_line_MHz": 0.024}, "Ca2": {"Vzz_1e21_V_per_m2": 0.2, "asymmetry": 0.5, "isotope": "43Ca", "quadrupole_coupling_size_MHz": 0.195, "highest_NQR_line_MHz": 0.041}, "Ga1": {"Vzz_1e21_V_per_m2": -0.38, "asymmetry": 0.79, "isotope": "69Ga", "quadrupole_coupling_size_MHz": 1.57, "highest_NQR_line_MHz": 0.865}, "Ga2": {"Vzz_1e21_V_per_m2": null}, "Ga3": {"Vzz_1e21_V_per_m2": 0.28, "asymmetry": 0.67, "isotope": "69Ga", "quadrupole_coupling_size_MHz": 1.17, "highest_NQR_line_MHz": 0.628}, "Al": {"Vzz_1e21_V_per_m2": 0.12, "asymmetry": 0.92, "Vzz_axis": "along a", "isotope": "27Al", "quadrupole_coupling_size_MHz": 0.419, "highest_NQR_line_MHz": 0.112}}}, "ground_state": {"method": "r²SCAN", "program": "dft", "energy_above_hull_meV_per_atom": 74, "magnetic_order": "none"}, "notes_on_the_results": {"notes": ["In 10²¹ V/m², Vzz comes out as −0.2 (asymmetry 0.09) at Ga2. That isn't given as a value, since it changes much with the k-points.", "At Al, a coarser mesh of k-points changes the gradient by 9%.", "By Löwdin's projections, Al's p orbital along the axis of Vzz holds 0.74 electrons, and the two across it 0.76 each on average. These counts move charge from anions to cations, so they compare only between sites with like neighbours, and to about 0.03 electron. In our tests an imbalance of under 0.2 electron followed the gradient poorly.", "At Ca1, Ca2, Ga1 and Ga3, a coarser mesh of k-points may change the gradient by up to a quarter, or by 0.04 × 10²¹ V/m² where it is small.", "Where the asymmetry is near 1, Vzz's sign and axis say little."]}, "run_times": {"this_property": ["r²SCAN single point with electric field gradients, 2 runs (12 atoms): 11 s (320 k-points) and 19 s (648 k-points) on 16 vCPUs (AMD EPYC).", "r²SCAN single point (12 atoms, 320 k-points): 15 s on 16 vCPUs (AMD EPYC).", "Together these used 12 vCPU-minutes."]}}